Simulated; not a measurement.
{"formula": "Al4(P2S6)3", "space_group": "C2", "property": "lattice thermal conductivity", "of": {"temperature_K": 600}, "method": {"name": "the phonons' Boltzmann equation with three-phonon, four-phonon and isotope scattering, and wave-like tunnelling between branches, on forces from r²SCAN+rVV10", "program": "The DFT code, phono3py 4.13 and FourPhonon 1.3, with our own scripts for the force constants", "known_error": "In our test of r²SCAN+rVV10 near 300 K on 14 crystals of layers or chains, and none of molecules, it was typically a factor of 1.4 from the measured value, and mostly too high."}, "notes": ["The crystal is taken as perfectly ordered, and any mixing of its elements on one kind of site, as in a solid solution, would usually lower the conductivity, and greatly if their masses differ widely.", "The conductivity is a mean over directions, for the perfect lattice as it is at 0 K, whether or not that survives to this temperature.", "The force constants were fitted to the forces in 142 randomly displaced supercells, with Born charges found by perturbation theory with r²SCAN.", "Across weak bonds the value is the least sure: in three layered crystals, other random supercells moved it by 11 to 24%, and the ratio of the best direction to the worst by up to 37%.", "The strongest bonds set the cubic forces' share, which says little of a loosely held atom.", "The carriers' medians are weighted by the heat that each mode carries, and that of the free path needn't be the product of the other two. These medians follow whichever modes still carry the heat, so more scattering can raise them.", "The carriers' speed along a direction is only its part that way, and the figures that name no direction are of the mean.", "Branches are counted from the lowest at each wavevector.", "The phonons' mesh has 210 wavevectors, and a listed mode's share of the heat is that of all its equivalent wavevectors together. The modes nearest Γ also stand for the longer waves that the mesh misses, so their shares, and those of the lowest frequencies, depend on the mesh.", "Tunnelling between branches is in the conductivity, and is left out of the shares of the heat and of the medians.", "An element's sites are numbered in the order in which the structure lists them.", "Wavevectors q are in the reciprocal axes of the conventional cell.", "The remaining notes are on the crystal's structure and ground state.", "The gap in r²SCAN+rVV10 is typically 20 to 30% too narrow, by our tests."], "structure": {"cell": {"a": 17.579, "b": 10.152, "c": 6.72, "beta": 106.93}, "sites": [["Al", "2a", 0, 0, 0], ["Al", "2a", 0, 0.3489, 0], ["Al", "4c", 0.1741, 0.5222, 0.0011], ["P", "4c", 0.015, 0.6827, 0.1686], ["P", "4c", 0.1462, 0.1757, 0.8327], ["P", "4c", 0.1881, 0.1874, 0.1693], ["S", "4c", 0.08, 0.8466, 0.2535], ["S", "4c", 0.0773, 0.0158, 0.7556], ["S", "4c", 0.0784, 0.1773, 0.2327], ["S", "4c", 0.0853, 0.5127, 0.2326], ["S", "4c", 0.087, 0.6712, 0.7557], ["S", "4c", 0.0859, 0.3555, 0.7675], ["S", "4c", 0.246, 0.3584, 0.2469], ["S", "4c", 0.2467, 0.1782, 0.7478], ["S", "4c", 0.2485, 0.5214, 0.7483]], "relaxed_in": "r²SCAN+rVV10", "starting_structure": "a calculated one from the Materials Project"}, "values": {"conductivity_W_per_m_K": 3.0, "conductivity_by_axis_W_per_m_K": {"a": 3.9, "b": 3.9, "c": 1.2}, "principal_conductivities_W_per_m_K": [1.0, 3.9, 3.9], "isotopically_pure_conductivity_W_per_m_K": 3.0, "conductivity_in_100_nm_grains_W_per_m_K": 2.2, "conductivity_by_axis_within_one_100_nm_grain_W_per_m_K": {"a": 2.9, "b": 3.0, "c": 0.89}, "frequency_below_which_heat_is_carried_in_100_nm_grains_cm-1": {"50%": 56, "90%": 94}, "percent_of_heat_by_the_lowest_three_branches_in_100_nm_grains": 74, "lattice_thermal_diffusivity_mm2_per_s": 1.5, "isochoric_heat_capacity_MJ_per_m3_K": 1.92, "heat_carriers": {"median_free_path_nm": 37, "median_speed_km_per_s": 3.6, "median_lifetime_ps": 8.8, "percent_of_heat_capacity_that_carries_half_the_heat": 0.6}, "heat_carriers_along_the_best_direction": {"median_speed_km_per_s": 3.6, "median_lifetime_ps": 8.7, "percent_of_heat_capacity_that_carries_half_the_heat": 0.31}, "heat_carriers_along_the_worst_direction": {"median_speed_km_per_s": 2.2, "median_lifetime_ps": 15, "percent_of_heat_capacity_that_carries_half_the_heat": 0.12}, "frequency_below_which_heat_is_carried_cm-1": {"50%": 49, "90%": 92}, "percent_of_heat_by_frequency_cm-1": {"0 to 40": 26, "40 to 60": 36, "60 to 80": 19, "80 to 100": 13, "100 to 120": 1, "over 120": 4}, "percent_of_heat_by_branch": {"1": 22, "2": 26, "3": 32, "4": 2, "5": 6, "6": 7, "7 to 84": 5}, "modes_that_carry_the_most_heat": [{"branch": 3, "at": "q = (0, 1/5, 1/7)", "equivalent_wavevectors": 4, "frequency_cm-1": 47, "speed_km_per_s": 6.3, "lifetime_ps": 12, "percent_of_heat": 4.2}, {"branch": 3, "at": "q = (1/3, 0, 0)", "equivalent_wavevectors": 2, "frequency_cm-1": 44, "speed_km_per_s": 6.7, "lifetime_ps": 15, "percent_of_heat": 3.0}, {"branch": 3, "at": "q = (0, 1/5, 0)", "equivalent_wavevectors": 2, "frequency_cm-1": 45, "speed_km_per_s": 6.6, "lifetime_ps": 12, "percent_of_heat": 2.6}, {"branch": 3, "at": "q = (1/3, 0, −1/7)", "equivalent_wavevectors": 2, "frequency_cm-1": 45, "speed_km_per_s": 6.5, "lifetime_ps": 12, "percent_of_heat": 2.6}, {"branch": 3, "at": "q = (1/3, 1/5, −1/7)", "equivalent_wavevectors": 4, "frequency_cm-1": 63, "speed_km_per_s": 6.2, "lifetime_ps": 7.7, "percent_of_heat": 2.4}, {"branch": 3, "at": "q = (1/3, 1/5, 0)", "equivalent_wavevectors": 4, "frequency_cm-1": 62, "speed_km_per_s": 6.2, "lifetime_ps": 6.6, "percent_of_heat": 2.1}, {"branch": 3, "at": "q = (1/3, 0, 1/7)", "equivalent_wavevectors": 2, "frequency_cm-1": 48, "speed_km_per_s": 6.1, "lifetime_ps": 14, "percent_of_heat": 2.0}, {"branch": 2, "at": "q = (0, 1/5, 1/7)", "equivalent_wavevectors": 4, "frequency_cm-1": 31, "speed_km_per_s": 3.9, "lifetime_ps": 15, "percent_of_heat": 1.9}], "heat_capacity_weighted_anharmonic_linewidth_percent_of_frequency": 3.1, "cubic_forces_at_classical_thermal_displacements_percent_of_harmonic": 20, "four_phonon_percent_of_heat_carrying_phonons_scattering": 7, "tunnelling_percent_of_conductivity": 12}, "ground_state": {"method": "r²SCAN+rVV10", "program": "dft", "energy_above_hull_meV_per_atom": 0, "magnetic_order": "none"}, "notes_on_the_results": {"notes": ["The direction of the lowest principal value lies along the normal to a and b.", "The conductivity would be 8% higher without four-phonon scattering, and 1% lower in the relaxation-time approximation.", "Our own correction for the longest sound waves, which phono3py's mesh samples poorly, gives 14% of the conductivity.", "The grains' walls are taken to scatter every phonon. The conductivity in grains includes 0.36 W/(m K) of tunnelling, which was calculated again with the walls' scattering added to the modes' widths. The values by axis within one grain include tunnelling.", "Tunnelling isn't calculated again for the mean values without four-phonon scattering and with one isotope of each element, but is held at 0.36 W/(m K).", "By the fitted force constants, the lowest optical mode at Γ is 86 cm⁻¹, with 75% of its kinetic energy on S (27% on S1 and 15% on S7) and 20% on P (13% on P1); and the lowest mode of the waves that double the cell, at q = (0, 0, 1/2), is 26 cm⁻¹, moving the atoms mostly along b, with 65% of its kinetic energy on S, 22% on P and 13% on Al. Under 40 cm⁻¹ the fit can be off by tens of cm⁻¹, and can hide a weak instability. A mode can be low because its atoms are heavy, so these shares needn't show which atom is held most loosely.", "A separate calculation of its harmonic spectrum, by frozen waves, found no imaginary mode at its own wavevectors."]}, "run_times": {"this_property": ["Drawing of randomly displaced supercells: 4 s on 4 vCPUs (AMD EPYC).", "r²SCAN+rVV10 single point, 146 runs: from 8 s (84 atoms, 4 k-points) to 55 s (140 atoms, 2×2×2 k-mesh) on 16 vCPUs (AMD EPYC), summing to 49 min.", "r²SCAN DFPT permittivity and Born charges with their ground state (28 atoms, 32 k-points, further k-points of its own for the field's response): 67 s on 16 vCPUs (AMD EPYC).", "phono3py and FourPhonon, phonon Boltzmann transport with three-phonon scattering and randomly sampled four-phonon processes, after a fit of force constants to given forces (28 atoms, 210 three-phonon q-points): 22 min on 32 vCPUs (AMD EPYC).", "Together these used 25 vCPU-hours."]}}